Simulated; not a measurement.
{"formula": "ZnIn2Te4", "space_group": "P-42m", "property": "refractive index and optical absorption", "method": {"name": "r²SCAN with spin–orbit coupling, by independent particles, with the shift that would give HSE06's gap without the coupling, and without excitons, local fields or phonons", "program": "dft", "known_error": "In our tests it missed 15 measured gaps of compounds of Tl, Pb or Bi by 0.4 eV on average, mostly too low, and eight refractive indices were 4% too high."}, "notes": ["Each transition is smeared by 0.1 eV, which limits how well an onset is placed.", "The onsets share the error of HSE06's gap. In our tests on 150 semiconductors to which it gave 1 to 4 eV, HSE06 missed the measured gap by 0.3 eV on average, and was up to about 1 eV too narrow in ionic ones.", "The remaining notes are on the crystal's structure and ground state.", "Without spin–orbit coupling, a narrow gap in r²SCAN+rVV10 of a compound of Sb, Te, Hg or Tl can be too wide as well as too narrow.", "With spin–orbit coupling a gap in r²SCAN+rVV10 is usually too narrow, so it needn't be nearer the real one than the gap without."], "caution": "Some of these results are doubtful; see the notes after them.", "values": {"refractive_index_at_long_wavelengths": 2.95, "electronic_permittivity": 8.72, "refractive_index_at_589_nm": 3.44, "refractive_index_at_589_nm_by_polarisation": {"across c": 3.38, "along c": 3.56}, "birefringence_at_long_wavelengths": 0.061, "birefringence_at_589_nm": 0.172, "abbe_number": null, "onset_of_direct_absorption_at_1_per_μm_eV": 1.41, "onset_above_band_gap_eV": 0.15, "onset_of_direct_absorption_at_10_per_μm_eV": 2.32, "direct_absorption_at_589_nm_per_μm": 6.0, "efficiency_of_an_ideal_solar_cell_0.5_μm_thick_by_direct_absorption_percent": 28.3}, "structure": {"cell": {"a": 6.19, "c": 6.115}, "sites": [["Zn", "1a", 0, 0, 0], ["In", "2f", 0.5, 0, 0.5], ["Te", "4n", 0.2647, 0.2647, 0.2139]], "relaxed_in": "r²SCAN+rVV10", "starting_structure": "a calculated one from the Alexandria database"}, "ground_state": {"method": "r²SCAN+rVV10", "program": "dft", "energy_above_hull_meV_per_atom": 0, "magnetic_order": "none"}, "notes_on_the_results": {"notes": ["Every transition is moved up by 0.32 eV, which without the coupling would make the least direct gap 1.53 eV, as in HSE06. The coupling narrows r²SCAN's least direct gap by 0.25 eV, to 0.95 eV, which the shift makes 1.27 eV. It narrows r²SCAN's band gap by 0.27 eV, and the same change turns the 1.53 eV in HSE06 into 1.25 eV.", "Some polarisation reaches 1 per μm at 1.37 eV, and at 1.51 eV all of them do, a spread of 0.14 eV. By axis, it is first reached at 1.37 eV across c and 1.51 eV along c.", "Up to 8 eV, the mean ε₂, smoothed by 0.1 eV, has a peak of 12 at 4.7 eV.", "Light of 589 nm lies above the direct gap, so the index there is the real part of a complex one, which we haven't tested and which can change fast with the wavelength. The mean index rises by 0.3029 from 656 to 486 nm, for an Abbe number of 8.1, which doesn't count, since the crystal absorbs at or near those wavelengths.", "Sunlight (AM1.5G) offers 37.4 mA/cm² above the band gap of 1.25 eV, of which a film 500 nm thick on a mirror, with no reflection at its front, absorbs 32.2. With only the radiative loss of a perfect absorber with that gap, a film's efficiency would be 28.3%.", "Without the coupling, by the same functional and shift, absorption would reach 1 per μm at 1.61 eV, which is 0.08 eV above its band gap of 1.53 eV; the spread between polarisations would be 0.21 eV; at 589 nm the absorption would be 5.3 per μm and the index 3.44; a film's efficiency would be 28.4%."]}, "run_times": {"this_property": ["r²SCAN single point, 2 runs (7 atoms): 7 s (36 k-points) and 11 s (180 k-points) on 4 vCPUs (AMD EPYC).", "r²SCAN single point with band energies, 2 runs (7 atoms, 36 k-points): 8 s (bands at 6 k-points) and 16 s (bands at 54 k-points) on 4 vCPUs (AMD EPYC).", "HSE06 single point with band energies (7 atoms, 54 k-points, bands at 1 k-point): 12 s on 16 vCPUs (AMD EPYC).", "r²SCAN+SOC single point with band energies (7 atoms, 36 k-points, with a search for the band edges over many further k-points): 13 s on 16 vCPUs (AMD EPYC).", "r²SCAN+SOC single point with independent-particle optics (7 atoms, 5×5×5 k-mesh, 20×20×20 k-mesh for the optics, 184 bands): 10 min on 16 vCPUs (AMD EPYC).", "r²SCAN single point with independent-particle optics (7 atoms, 5×5×5 k-mesh, 20×20×20 k-mesh for the optics, 92 bands): 84 s on 16 vCPUs (AMD EPYC).", "r²SCAN single point with independent-particle optics (7 atoms, 5×5×5 k-mesh, 92 bands, k·p interpolation between the k-points): 47 s on 4 vCPUs (AMD EPYC).", "Together these used 3.3 vCPU-hours."]}}